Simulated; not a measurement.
{"formula": "Nb3Ge", "space_group": "Pm-3n", "property": "Bader charges", "method": {"name": "r²SCAN, with Bader's analysis of the density", "program": "our DFT code", "known_error": "In our tests on over 100 crystals, our DFT code's and VASP's mean charges of an element differed by 0.01 e in the median, and by about 0.3 e at most, in perchlorates, where our DFT code's match a calculation with all the electrons."}, "notes": ["A Bader charge is not an oxidation state: in a salt it's usually smaller, and in an alloy it also counts how the atoms share the space.", "Our own script averages the atoms' charges, and gives any maximum of the density on a bond between two like atoms of a non-metal or metalloid to those atoms.", "Electrons between the atoms, as in an electride, count as an atom's unless the density has a maximum there.", "The remaining notes are on the crystal's structure and ground state.", "A real form can lie above another if it is made at high pressure or temperature. DFT can also misrank two forms, as r²SCAN puts rutile above anatase, and hcp Co above bcc."], "caution": "The crystal's structure or ground state is in some doubt; see the notes after the results.", "structure": {"cell": {"a": 5.147}, "sites": [["Nb", "6c", 0.25, 0, 0.5], ["Ge", "2a", 0, 0, 0]], "relaxed_in": "r²SCAN", "starting_structure": "a calculated one from the Materials Project"}, "values": {"mean_charges_e": {"Nb": 0.39, "Ge": -1.17}, "mean_basin_volumes_Å3": {"Nb": 16.3, "Ge": 19.1}}, "ground_state": {"method": "r²SCAN", "program": "our DFT code", "energy_above_hull_meV_per_atom": 50, "magnetic_order": "ferromagnetic", "kind_of_order_is_decided_in_this_method": false}, "notes_on_the_results": {"notes": ["The remaining notes are on the crystal's structure and ground state.", "Another structure of this formula, one from the Materials Project in space group P4_2/n, lies 42 meV per atom below the crystal.", "The magnetic order is undecided, since the lowest states are too close to rank with confidence. DFT often gives a metal weak moments that the real one lacks, so this one's may not be real."]}, "run_times": {"this_property": ["Our DFT code, r²SCAN single point with Bader charges (8 atoms, 686 k-points, spin-polarised): 35 s on 4 vCPUs (AMD EPYC)."]}}